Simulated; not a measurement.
{"formula": "CdSiP2", "space_group": "I-42d", "property": "the optical frequencies, with the atoms that move in each", "method": {"name": "lattice dynamics at Γ, starting from the crystal as relaxed in HSE06+D3", "program": "our DFT code", "run_in": "HSE06+D3", "as_run": ["Our DFT code calculated the vibrations at Γ by perturbation theory in HSE06+D3, for the relaxed crystal. The force constants come from a coarser k-mesh than usual, and are corrected by the change that r²SCAN shows between the two."], "in_general": "The harmonic frequencies at the zone centre of the primitive cell are calculated in the ground state's own method and magnetic order, for a metal or an insulator. They leave out the longitudinal shift, anharmonicity and the rest of the zone, so they can't show that a crystal is stable. Against 15 or more crystals' measurements, r²SCAN's and HSE06's highest frequency was typically 2 or 3% off, more if soft. Our DFT code gives the force constants, or VASP the forces on displaced atoms, from which our own scripts take them. The scripts impose the crystal's symmetry and the acoustic sum rule, and find the modes."}, "notes": ["Our DFT code calculated the vibrations at Γ by perturbation theory in HSE06+D3, for the relaxed crystal. The force constants come from a coarser k-mesh than usual, and are corrected by the change that r²SCAN shows between the two."], "structure": {"cell": {"a": 5.625, "c": 10.35}, "sites": [["Cd", "4a", 0, 0, 0], ["Si", "4b", 0, 0, 0.5], ["P", "8d", 0.2954, 0.25, 0.125]], "relaxed_in": "HSE06+D3", "starting_structure": "a calculated one from the Open Quantum Materials Database"}, "values": {"lowest_optical_vibration_at_Γ_in_cm⁻¹": 68, "highest_vibration_at_Γ_without_the_longitudinal_shift_in_cm⁻¹": 515}, "notes_on_the_results": {"notes": ["Optical vibrations at Γ in cm⁻¹, each with the element that has the largest share of its kinetic energy: 68 (×2, 81% Cd), 92 (92% Cd), 114 (36% Cd), 161 (×2, 34% P), 258 (×2, 48% P), 297 (×2, 85% P), 310 (85% P), 310 (100% P), 325 (60% P), 342 (100% P), 407 (100% P), 473 (65% Si), 477 (×2, 63% Si), 515 (×2, 52% Si), 515 (55% P). In a polar crystal these are the transverse frequencies.", "Each element's frequency in cm⁻¹, if one of its atoms moved in every primitive cell, all in step, with the other atoms held, as a root mean square over sites and directions: Cd 130, Si 395 and P 343. The root mean square of all the frequencies at Γ, with the three acoustic ones as zero, is 319 cm⁻¹."]}, "run_times": {"this_calculation": ["Our DFT code, HSE06+D3 DFPT Γ-point phonons with their ground state (8 atoms, 75 k-points): 11 min on 32 vCPUs (AMD EPYC).", "Our DFT code, r²SCAN DFPT Γ-point phonons with their ground state, 2 runs (8 atoms): 30 s (75 k-points) and 57 s (147 k-points) on 16 vCPUs (AMD EPYC).", "Together these used 6.4 vCPU-hours."]}}